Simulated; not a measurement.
{"formula": "KNbO3", "space_group": "Pm-3m", "property": "the elastic constants, and the bulk, shear and Young's moduli", "method": {"name": "small strains, starting from the crystal as relaxed in PBE", "program": "our DFT code", "run_in": "PBE", "as_run": ["Our DFT code strained the relaxed crystal, in PBE."], "in_general": "The cell is strained slightly along each independent direction, its atoms are relaxed, and the elastic constants are read from the stresses, in the ground state's own method and magnetic order. The moduli are Hill's means for a dense polycrystal at 0 K. They say how a perfect crystal gives at first, and nothing of when it yields or breaks. Our DFT code, VASP or ABINIT gives the forces and stresses, and our own scripts fit the constants to them. Outside our DFT code they also relax the atoms, and they correct VASP's stress for its cutoff."}, "notes": ["Our DFT code strained the relaxed crystal, in PBE."], "values": {"bulk_modulus_in_GPa": 176, "shear_modulus_in_GPa": 114, "Young's_modulus_in_GPa": 281}, "structure": {"cell": {"a": 4.027}, "sites": [["K", "1a", 0, 0, 0], ["Nb", "1b", 0.5, 0.5, 0.5], ["O", "3c", 0, 0.5, 0.5]], "relaxed_in": "PBE", "starting_structure": "a calculated one from the Materials Project"}, "notes_on_the_results": {"notes": ["Elastic constants in GPa (atoms relaxed under strains of about 1%): C₁₁ = 380, C₁₂ = 73.5, C₄₄ = 92.9.", "A polycrystal, by Hill's mean: bulk modulus 176 GPa, shear modulus 114 GPa, Young's modulus 281 GPa, Poisson's ratio 0.23."]}, "run_times": {"this_calculation": ["Our DFT code, PBE relaxation in a fixed cell for the elastic constants, 2 runs (5 atoms, 7×7×7 k-mesh, 1 step): 3 s each on 4 vCPUs (Intel Xeon)."]}}